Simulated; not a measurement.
{"formula": "La3CoGaS7", "space_group": "P6_3", "property": "a calculation that gave no result", "of": {"calculation": "the electrons' response", "settings": {"functional": "hse06"}}, "method": {"name": "the electrons' response in HSE06, for the crystal as relaxed in r²SCAN", "program": "dft"}, "notes": ["The remaining notes are on the crystal's structure and ground state.", "r²SCAN can choose the wrong magnetic order, or give one to a crystal that really has none."], "caution": "The crystal's structure or ground state is in some doubt; see the notes after the results.", "structure": {"cell": {"a": 10.185, "c": 6.088}, "sites": [["La", "6c", 0.143, 0.3736, 0], ["Co", "2a", 0, 0, 0.2938], ["Ga", "2b", "1/3", "2/3", 0.4202], ["S", "2b", "1/3", "2/3", 0.7873], ["S", "6c", 0.0882, 0.2261, 0.553], ["S", "6c", 0.098, 0.5788, 0.2744]], "relaxed_in": "r²SCAN", "starting_structure": "a measured one from the Crystallography Open Database"}, "ground_state": {"method": "r²SCAN", "program": "dft", "energy_above_hull_meV_per_atom": 3, "magnetic_order": "antiferromagnetic", "kind_of_order_is_decided_in_this_method": false}, "notes_on_the_results": {"notes": ["The hybrid's run starts from a semilocal one with whole bands filled, and that did not reach self-consistency, as can happen where it has no gap.", "The remaining notes are on the crystal's structure and ground state.", "The magnetic order is undecided, since the states that were compared may fill their orbitals differently.", "In its magnetic order, a distortion shifts atoms by up to 0.04 Å, which is averaged out in the structure that is given.", "Without a U, the gap in r²SCAN of a compound with moments on an open d shell can be several times too narrow."]}, "run_times": {"this_calculation": ["HSE06 single point (48 atoms, 8 k-points, spin-polarised): 4.7 min on 16 vCPUs (AMD EPYC).", "HSE06 DFPT permittivity and Born charges with their ground state, with its SCF unconverged, 2 runs (48 atoms, 8 k-points, spin-polarised): 8.3 to 9.8 min each on 32 vCPUs (AMD EPYC).", "Together these used 11 vCPU-hours."]}}